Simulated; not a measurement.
{"formula": "C22H17P", "space_group": "P2_1", "property": "effective masses", "method": {"name": "r²SCAN+rVV10 without spin–orbit coupling or phonons, as the bare bands' conductivity masses, averaged over each edge's carriers at 300 K", "program": "The DFT code and BoltzTraP2 26.3.1"}, "notes": ["A carrier's mass is the harmonic mean over directions.", "The distance to the next band is the least at one k-point, among the states within 0.1 eV of the edge.", "A density-of-states mass gives the effective density of states at 300 K, and can lie under the conductivity mass where a band isn't parabolic.", "Values are capped at 50 mₑ. A heavier mass is only rough, and the interpolation's noise can make it far too light.", "Coordinates of k are in the reciprocal axes of the conventional cell."], "caution": "Some of these results are doubtful; see the notes after them.", "values": {"electron_mass_mₑ": 2.3, "electron_masses_by_direction_mₑ": {"along b": 0.76, "at 11° from the normal to the ab plane": "over 50", "at 11° from a": "over 50"}, "electron_density_of_states_mass_mₑ": 7.2, "effective_density_of_conduction_states_at_300_K_per_cm3": 4.8e+20, "conduction_bottom_at": "zone-boundary point k = (0, 0.5, 0.5)", "distance_to_the_next_conduction_band_eV": 0.0, "hole_mass_mₑ": 12, "hole_masses_by_direction_mₑ": {"at 12° from the normal to the ab plane": 5.7, "at 12° from a": 26, "along b": 27}, "hole_density_of_states_mass_mₑ": 8.1, "effective_density_of_valence_states_at_300_K_per_cm3": 5.7e+20, "valence_top_at": "zone-boundary point k = (0, 0, 0.5)", "distance_to_the_next_valence_band_eV": 0.0}, "structure": {"cell": {"a": 12.01, "b": 5.655, "c": 12.446, "beta": 115.45}, "sites": [["C", "2a", 0.0178, 0, 0.3648], ["C", "2a", 0.027, 0.1976, 0.3054], ["C", "2a", 0.0319, 0.9568, 0.8734], ["C", "2a", 0.0457, 0.7462, 0.8207], ["C", "2a", 0.0971, 0.9951, 0.489], ["C", "2a", 0.1014, 0.9992, 0.9941], ["C", "2a", 0.1329, 0.5809, 0.8933], ["C", "2a", 0.1724, 0.1877, 0.5325], ["C", "2a", 0.1871, 0.833, 0.0644], ["C", "2a", 0.2028, 0.6242, 0.0132], ["C", "2a", 0.2525, 0.2322, 0.6572], ["C", "2a", 0.2607, 0.0686, 0.7456], ["C", "2a", 0.2626, 0.4316, 0.378], ["C", "2a", 0.292, 0.2524, 0.3173], ["C", "2a", 0.321, 0.442, 0.6943], ["C", "2a", 0.335, 0.6359, 0.4113], ["C", "2a", 0.3331, 0.1136, 0.865], ["C", "2a", 0.3921, 0.2771, 0.2903], ["C", "2a", 0.3944, 0.4854, 0.8139], ["C", "2a", 0.401, 0.3223, 0.9001], ["C", "2a", 0.4365, 0.6587, 0.3855], ["C", "2a", 0.4645, 0.4802, 0.3242], ["H", "2a", 0.0342, 0.589, 0.1804], ["H", "2a", 0.0467, 0.3573, 0.6766], ["H", "2a", 0.088, 0.1625, 0.0327], ["H", "2a", 0.0934, 0.849, 0.5438], ["H", "2a", 0.1464, 0.4166, 0.8559], ["H", "2a", 0.2083, 0.9057, 0.721], ["H", "2a", 0.2416, 0.8631, 0.1587], ["H", "2a", 0.2357, 0.0942, 0.2915], ["H", "2a", 0.2694, 0.4939, 0.0676], ["H", "2a", 0.3121, 0.7779, 0.457], ["H", "2a", 0.3152, 0.5737, 0.6287], ["H", "2a", 0.3342, 0.9866, 0.9309], ["H", "2a", 0.4136, 0.1367, 0.2428], ["H", "2a", 0.4447, 0.6507, 0.8401], ["H", "2a", 0.4559, 0.361, 0.9933], ["H", "2a", 0.4575, 1.0004, 0.6973], ["H", "2a", 0.493, 0.8167, 0.413], ["P", "2a", 0.1304, 0.4029, 0.4133]], "relaxed_in": "r²SCAN+rVV10", "starting_structure": "a measured one from the Crystallography Open Database"}, "ground_state": {"method": "r²SCAN+rVV10", "program": "dft", "energy_above_hull_meV_per_atom": 175, "magnetic_order": "none"}, "notes_on_the_results": {"notes": ["Electrons, whose edge lies at the zone-boundary point k = (0, 0.5, 0.5): 0.76 mₑ along b, 150 at 11° from the normal to the ab plane and 470 at 11° from a, with a harmonic mean of 2.25. Their density-of-states mass, with all bands and valleys, is 7.18 mₑ. Two bands meet at the edge, to within 5 meV.", "The remaining notes are on the crystal's structure and ground state.", "In our tests on crystals of molecules, so narrow a gap in r²SCAN+rVV10 was typically 25 to 40% narrower than HSE06's, which may itself be too narrow."], "on_the_method": {"known_error": "We have no test on crystals of molecules or on bands as narrow as its holes', whose masses depend strongly on the functional, and whose real carriers often hop as small polarons."}}, "run_times": {"this_property": ["r²SCAN+rVV10 single point with band energies, 6 runs (80 atoms, 12 k-points): from 9 s (bands at 1 k-point) to 2.2 min (bands at 320 k-points) on 16 vCPUs (AMD EPYC), summing to 7.9 min.", "BoltzTraP2, band interpolation and Boltzmann transport (80 atoms, 4 bands, 396 irreducible k-points): 5 s on 4 vCPUs (Intel Xeon).", "Together these used 2.1 vCPU-hours."]}}